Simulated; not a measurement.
{"formula": "YbCrF5", "space_group": "C2/c", "property": "electric field gradients and quadrupole couplings", "method": {"name": "r²SCAN+U (U = 1 eV on Cr)", "program": "dft", "known_error": "In our tests on 74 crystals, none a known magnet or with a U, 83 quadrupole couplings lay typically 10% from the measured ones, but small ones can be far off, and in four salts with nearly degenerate d orbitals Fe's Mössbauer splittings were mostly 1.6 to 3 times too large."}, "notes": ["The gradients are for atoms at rest. Vzz is the tensor's principal value of largest size. A coupling is the size of eQVzz/h, for the isotope's tabulated quadrupole moment Q (Stone, IAEA, INDC(NDS)-0833, 2021). A site's number counts its element's sites in the structure's order.", "Spin–orbit coupling is left out, which can move the gradients at and beside Yb. In our tests it moved some heavy elements' by next to nothing, and Bi's in Bi₂Se₃ by over half.", "The gradients are those of the magnetic state, whose order, uneven filling of the orbitals or slight distortion can give a site a gradient or an asymmetry that the structure's symmetry forbids. Where it makes a site's atoms differ, the largest is given. An NQR line leaves out the hyperfine field of that order, which would split it.", "The remaining notes are on the crystal's structure and ground state.", "r²SCAN binds trivalent Yb too weakly, by about 0.6 eV for each Yb atom beyond its usual error, and divalent YbCl₂ by 0.4, in our tests against measurement. It also puts Yb's filled 4f levels too high, which narrows the gap of a compound of divalent Yb or closes it.", "r²SCAN+U can choose the wrong magnetic order, or give one to a crystal that really has none."], "caution": "Some of these results are doubtful; see the notes after them.", "values": {"sites": {"Yb": {"Vzz_1e21_V_per_m2": null}, "Cr": {"Vzz_1e21_V_per_m2": -2.83, "asymmetry": 0.41, "Vzz_axis": "towards a neighbouring F", "isotope": "53Cr", "quadrupole_coupling_size_MHz": 10.3, "highest_NQR_line_MHz": 5.27}, "F1": {"Vzz_1e21_V_per_m2": 8.13, "asymmetry": 0.75}, "F2": {"Vzz_1e21_V_per_m2": -5.68, "asymmetry": 0.99}, "F3": {"Vzz_1e21_V_per_m2": 8.41, "asymmetry": 0.03}}}, "structure": {"cell": {"a": 9.045, "b": 6.463, "c": 7.75, "beta": 115.32}, "sites": [["Yb", "4e", 0, 0.4507, 0.25], ["Cr", "4a", 0, 0, 0], ["F", "4e", 0, 0.0913, 0.25], ["F", "8f", 0.0116, 0.3037, 0.969], ["F", "8f", 0.234, 0.0226, 0.6201]], "relaxed_in": "r²SCAN+U (U = 1 eV on Cr)", "starting_structure": "a guess, made by putting other elements into another crystal's structure, and relaxing or resizing it with learned potentials"}, "ground_state": {"method": "r²SCAN+U", "program": "dft", "energy_above_hull_meV_per_atom": 0, "magnetic_order": "antiferromagnetic"}, "notes_on_the_results": {"notes": ["In 10²¹ V/m², Vzz comes out as −11.3 (asymmetry 0.05) at Yb. That isn't given as a value, since the f shell may be partly filled, and this calculation can't be relied on for which of its orbitals are filled.", "By Löwdin's projections, Cr's d orbitals hold 4.17 electrons, and dxy + dx²−y² − (dxz + dyz)/2 − dz² is −0.27, with z along the axis of Vzz. These counts move charge from anions to cations, so they compare only between sites with like neighbours, and to about 0.03 electron. A positive imbalance makes Vzz more positive, but uneven p orbitals, which aren't counted, often outweigh it.", "At F1, F2 and F3, a coarser mesh of k-points may change the gradient by up to a quarter, or by 0.04 × 10²¹ V/m² where it is small.", "Where the asymmetry is near 1, Vzz's sign and axis say little.", "The remaining notes are on the crystal's structure and ground state.", "The lowest calculated mixture of competing phases rests on the fitted energy of Cr, with which that metal's compounds are usually off by 0.1 eV for each of its atoms, and seldom by over 0.3. Alloys and other metal-rich compounds of Cr are left out in r²SCAN+U, and one of them might lower the mixture.", "The electrons with a U may settle in several states, and this is the lowest that a search found in this cell.", "The crystal comes out as a metal with its U, which suits insulators: a U favours moments, and an order of charges or orbitals that would open a gap can be missed."]}, "run_times": {"this_property": ["r²SCAN+U single point with electric field gradients (28 atoms, 280 k-points, spin-polarised): 8.7 min on 16 vCPUs (Intel Xeon).", "r²SCAN+U single point with electric field gradients (28 atoms, 140 k-points, spin-polarised): 29 min on 32 vCPUs (Intel Xeon).", "r²SCAN+U single point with electric field gradients, with its SCF unconverged (28 atoms, 140 k-points, spin-polarised): 9.7 min on 16 vCPUs (Intel Xeon).", "r²SCAN+U single point, with its SCF unconverged (28 atoms, 240 k-points, spin-polarised): 25 min on 16 vCPUs (Intel Xeon).", "r²SCAN+U single point (28 atoms, 240 k-points, spin-polarised): 58 min on 32 vCPUs (Intel Xeon).", "Together these used 58 vCPU-hours."]}}